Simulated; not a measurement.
{"formula": "CaRuO4F", "space_group": "C2/m", "property": "magnetic ordering temperature, exchange couplings and magnons", "method": {"name": "r²SCAN fit to collinear orders' energies, with a classical Monte Carlo", "program": "The DFT code and UppASD 6.0.2", "known_error": "On insulators in our tests, it came within a quarter of the measured ordering temperature for 8 of 17, and was mostly too high."}, "notes": ["These values belong to the calculated collinear order, which may well not be the real one, and another order would have others.", "The couplings are from the energies of collinear orders, with the relaxed crystal held. 19 runs were made, in cells of up to 28 atoms. The k-meshes have 40 to 96 points.", "The model leaves out anisotropy, which can hold a collinear order against a small gain.", "The Curie–Weiss temperature is much rougher than an ordering temperature, and can have the wrong sign where couplings compete.", "A coupling's neighbours are the number of such pairs that an atom of its first site has, on average.", "With the same couplings, quantum spins S would have mean-field and Curie–Weiss temperatures (S + 1)/S times as large as these classical ones.", "The remaining notes are on the crystal's structure and ground state.", "r²SCAN can choose the wrong magnetic order, or give one to a crystal that really has none."], "caution": "Some of these results are doubtful; see the notes after them.", "structure": {"cell": {"a": 9.287, "b": 7.473, "c": 6.97, "beta": 104.52}, "sites": [["Ca", "4i", 0.1861, 0, 0.1093], ["Ru", "4i", 0.3532, 0, 0.7193], ["O", "4i", 0.2385, 0, 0.4872], ["O", "4i", 0.4596, 0, 0.2606], ["O", "8j", 0.187, 0.3191, 0.146], ["F", "4i", 0.0294, 0, 0.8221]], "relaxed_in": "r²SCAN", "starting_structure": "a calculated one from the Alexandria database"}, "values": {"neel_temperature_K": null, "mean_field_temperature_K": null, "curie_weiss_temperature_K": -23, "model_keeps_the_order": false, "magnon_bandwidth_meV": null, "mean_spins_with_what_they_induce_μB": {"Ru": 1.0}, "chief_couplings": [{"pair": "Ru–Ru", "distance_Å": 4.17, "neighbours": 1, "spins": "opposed", "J_meV": -6.58}, {"pair": "Ru–Ru", "distance_Å": 4.58, "neighbours": 1, "spins": "opposed", "J_meV": -0.82}, {"pair": "Ru–Ru", "distance_Å": 4.9, "neighbours": 2, "spins": "opposed", "J_meV": 0.12}, {"pair": "Ru–Ru", "distance_Å": 6.06, "neighbours": 2, "spins": "opposed", "J_meV": 0.36}, {"pair": "Ru–Ru", "distance_Å": 6.51, "neighbours": 1, "spins": "opposed", "J_meV": 0.08}, {"pair": "Ru–Ru", "distance_Å": 7.47, "neighbours": 2, "spins": "parallel", "J_meV": 0.08}, {"pair": "Ru–Ru", "distance_Å": 8.24, "neighbours": 4, "spins": "parallel", "J_meV": 0.05}, {"pair": "Ru–Ru", "distance_Å": 8.44, "neighbours": 1, "spins": "opposed", "J_meV": 0.1}]}, "ground_state": {"method": "r²SCAN", "program": "dft", "energy_above_hull_meV_per_atom": 152, "magnetic_order": "antiferromagnetic"}, "notes_on_the_results": {"notes": ["They are fitted to E = −Σ J e·e over pairs of unit vectors, so a positive J favours parallel spins. There are 10 couplings, out to 8.4 Å, which take in those of longer bonds. Of the couplings, 2 are too small to tell from none, and taken as none. The fit has no separate term for one bond within that reach, at 8.31 Å, so its coupling is either missing or taken in by others. The fit misses the energies by 0.06 meV per spin, where those energies span 8.2 meV per spin. With only 7 of the couplings it misses by 0.15, so the others may be standing in for something else, and the results are rough. One of the orders lies 0.68 meV per spin below the calculated order.", "All of one atom's couplings add up to: Ru +6.65 meV. In such a sum each counts as positive where it favours this order. In the model, parallel spins lie 6.3 meV per spin above this order, with the structure held.", "Cooled in UppASD, the model ends in a spiral or canted state, 0.74 meV per spin below this order. That gain is 18.3% of the cooled state's energy. In that state the Ru–Ru pairs at 4.90 Å that are opposed in this order have a mean cosine of +0.95, and the Ru–Ru pairs at 6.06 Å that are opposed in this order have a mean cosine of +0.95.", "In a classical Monte Carlo (UppASD) the cooled state orders at 7.0 K, against 31 K in mean field. Since that state isn't the collinear order that was calculated, neither of its temperatures is given as a value.", "The remaining notes are on the crystal's structure and ground state.", "Against the structure on which the magnetic orders were first compared, the lowest one's relaxation strains the crystal by up to 1.8% and shifts atoms by up to 0.10 Å.", "Without a U, the gap in r²SCAN of a compound with moments on an open d shell can be several times too narrow.", "The ground state leaves out spin–orbit coupling, which is strong on Ru, and can change or remove the moments, and with them the order and any gap."]}, "run_times": {"this_property": ["r²SCAN single point, 19 runs (spin-polarised): from 8 s (28 atoms, 40 k-points) to 23 s (28 atoms, 48 k-points) on 16 vCPUs (AMD EPYC), summing to 4.3 min.", "UppASD, classical Heisenberg Monte Carlo temperature scan with the model's ground state (2 spins and 14 couplings per cell, supercells of some thousands of spins): 35 s on 16 vCPUs (AMD EPYC).", "Together these used 79 vCPU-minutes."]}}